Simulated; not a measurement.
{"formula": "YAu6Sn", "space_group": "C2/m", "property": "optical response and colour of a metal", "method": {"name": "r²SCAN", "program": "dft", "known_error": "In our tests on 21 metals, its reflectance near 633 nm missed the measured one by 4 percentage points in the median, but by 19 to 28 in copper, TiN and AuAl₂, and in an earlier test by 38 in VN."}, "notes": ["The spectrum is that of independent particles, without local fields or spin–orbit coupling. The free electrons' damping isn't calculated, but taken as 0.1 eV. The transitions between bands are smeared by 0.1 eV, and their lifetimes, which would smooth peaks and dips, are left out.", "A reflectance is a flat surface's at normal incidence, and the colour is that of its mirror reflection in daylight. They and ε are means over polarisations. The film is free-standing and has that mean ε, and the sunlight is AM1.5G. The sphere is far smaller than the wavelength, and a value for a range is a mean over photon energy.", "r²SCAN puts the filled d bands of Au too high, so any transitions from them begin too low, in a true metal by some tenths of an eV.", "The lowest plasmon is taken as the first energy at which ε₁ rises through zero with an ε₂ under 2, or under 5 if that zero is sharp. The strongest peak of energy loss can lie far higher. Over 8 eV ε₁ often grazes zero, so the plasmon can be many eV wide, and another zero could have counted. Its energy hasn't been tested against measurement."], "values": {"unscreened_plasma_energy_of_free_electrons_eV": 4.28, "least_unscreened_plasma_energy_over_polarisations_eV": 3.76, "polarisation_of_plasmon_and_onset": "in the direction in which the crystal conducts best", "lowest_plasmon_eV": 11.23, "interband_onset_eV": null, "reflectance_percent": {"450 nm": 63, "550 nm": 70, "633 nm": 72, "650 nm": 72}, "permittivity_at_633_nm": {"ε1": -16, "ε2": 24}, "interband_ε2": {"0.5 eV": 55, "0.75 eV": 78, "1 eV": 66, "1.25 eV": 57, "1.5 eV": 41, "2 eV": 23, "3 eV": 9.4, "5 eV": 6.4}, "plasmonic_quality_−ε1/ε2_at_633_nm": 0.67, "colour_CIELAB": {"L*": 87, "a*": -1, "b*": 6, "C*": 6}, "sunlight_absorbed_by_an_opaque_piece_percent": 31, "daylight_through_a_10_nm_film_percent": 21, "width_of_hyperbolic_range_eV": 0.0, "absorption_of_a_small_sphere_in_water_um2_per_um3": {"400 to 700 nm": 17, "700 to 1350 nm": 2.8}, "mean_interband_ε2_from_800_to_2500_nm": 62}, "structure": {"cell": {"a": 9.352, "b": 4.458, "c": 8.291, "beta": 116.43}, "sites": [["Y", "2a", 0, 0, 0], ["Au", "4i", 0.2497, 0, 0.383], ["Au", "4i", 0.2581, 0, 0.8676], ["Au", "4i", 0.4871, 0, 0.2437], ["Sn", "2c", 0, 0, 0.5]], "relaxed_in": "r²SCAN", "starting_structure": "a calculated one from the Alexandria database"}, "ground_state": {"method": "r²SCAN", "program": "dft", "energy_above_hull_meV_per_atom": 51, "magnetic_order": "none"}, "notes_on_the_results": {"notes": ["The free electrons' plasma energy is 4.28 eV (4.5 at 25° from c, 4.5 along b and 3.8 at 51° from a). The plasmon is given for light polarised in the direction in which the crystal conducts best. That polarisation's ε₁ first rises through zero at 0.49 eV, but with an ε₂ of 84 that is too damped to count as a plasmon. The lowest zero that is sharp, or has little loss, is the plasmon at 11.23 eV.", "Up to 8 eV, the mean ε₂ of the transitions between bands has a local peak of 79 at 0.8 eV. For light polarised in the direction in which the crystal conducts best, the ε₂ of the transitions between bands is already over 1 at 0.3 eV, the lowest energy that is looked at, so no onset is given. A clear window, in which it stays under 1 just above the plasmon, is looked for only where the plasmon lies under 5 eV.", "At 633 nm, depending on the polarisation, the reflectance runs from 70 to 73%, a contrast of 3 points.", "The absorption of a small sphere of it in water has no strong, clear peak between 0.5 and 5 eV, but rises to 68 μm² per μm³ by 5 eV. The sphere's plasmon needs ε₁ near −3.5 and a small ε₂.", "From 0.76 eV to 1.24 eV, ε₁ is negative for one polarisation and positive for another, and that is the widest of several such stretches. But to count as hyperbolic it has to be larger in size than ε₂ in both, and no such range is 0.05 eV wide. Within that stretch it comes nearest at 0.93 eV, where ε is −26 + 83i at 17° from c and 22 + 71i at 43° from a."]}, "run_times": {"this_property": ["r²SCAN single point with independent-particle optics (8 atoms, 400 k-points, 200-point k-mesh for the optics, 122 bands, k·p interpolation between the k-points): 2.2 min on 4 vCPUs (AMD EPYC)."]}}